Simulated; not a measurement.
{"formula": "Al2SbAs", "space_group": "P-4m2", "property": "a dopant's or impurity's charge states, levels and formation energy", "of": {"defect": "Te on As's site"}, "series": ["Guests on As's site in Al2SbAs (P-4m2)", "Te on As's site in different crystals"], "results": {"r²SCAN+rVV10": {"method": {"name": "r²SCAN+rVV10 supercell at one k-point, searched from several starting structures in PBEsol, corrected for its size, and set against HSE06's band edges, with the energies of the states that are stable or nearly so from a larger supercell of 96 atoms at four k-points", "program": "VASP 6.6.1 for the supercells and the alignment of the band edges, and our DFT code for the host's permittivities, gap in HSE06 and competing phases, with our own scripts for the search, the relaxations and the size correction", "known_error": "As it's run here, 16 levels of single donors were 0.12 eV from measured ones on average, or 39% of their mean depth. It gave no value for 4 more, which may be the harder ones. The tests of the method as it's run here weren't blind: the calculation, and our rules for which values count, were refined after results on those cases had been seen, though nothing was fitted to them. With earlier builds and no larger supercell, a blind test missed our pass mark on 20 donors, whose depths were 0.15 eV from measured ones on average (75% of the mean depth). Formation energies were checked only for 8 interstitial 3d metals in Si, and were 0.43 eV (16%) from measured ones on average, and mostly too low.", "formation_energies": "They are VASP's, all lowered by 0.04 eV, which is our DFT code's difference from it on single points at a charge of +1, each with its own elements. That is because VASP's PAW files here are lighter."}, "values": {"host_band_gap_in_HSE06_eV": 1.33, "stable_charges": [1, 0], "further_charges_may_be_stable": true, "transition_levels": [{"charges": "+1/0", "rests_on": "a hydrogen-like model with r²SCAN's band mass", "above_valence_band_eV": 1.31, "below_conduction_band_eV": 0.02, "kind": "shallow donor"}], "formation_energy_with_fermi_level_at_valence_band_top_eV": {"+1": -0.76, "0": 0.55}, "formation_energy_with_fermi_level_in_mid_gap_eV": -0.09, "growth_for_these_energies": {"favours_the_defect": "most", "chemical_potentials_from_elements_at_0_K_eV": {"Te": -0.88, "As": -1.22}, "in_equilibrium_with": ["the phases into which the crystal would decompose, in its place", "elemental Al", "solid Al₇Te₁₀ from the Materials Project", "solid AlAs from the Materials Project"]}}, "bader_charges": {"method": "Bader's partition of r²SCAN+rVV10's density in our DFT code, on VASP's structures and spins, in units of e. They are usually much smaller than formal charges.", "by_the_cell's_charge": {"+1": {"guest": -1.45, "atom_that_it_replaces": -2.06, "nearest_neighbours": [{"element": "Al", "count": 4, "mean_charge": 1.96, "in_the_perfect_crystal": 1.99}]}}}, "second_code": {"method": "Our DFT code repeated the stable states in r²SCAN+rVV10 as single points on VASP's structures and spins, with its own PAW files and its own energies of the elements. It then searched each for a lower electronic state, with the spin free and the atoms held. The structures, the band edges, any change in a larger supercell and any hydrogen-like estimate are taken from the first calculation, so those aren't checked.", "formation_energy_from_the_elements_in_mid_gap": {"VASP_eV": 0.27, "dft_eV": 0.24, "difference_as_percent": -12.9}, "search_by_charge": {"+1": "It found no state more than 0.05 eV lower."}}}, "HSE06": {"method": {"name": "HSE06 supercell at one k-point, with the atoms relaxed from where r²SCAN+rVV10 left them after a search in PBEsol, and corrected for its size, with r²SCAN+rVV10's changes of energy in a larger supercell of 96 atoms at four k-points", "program": "Our DFT code, after the semilocal runs in VASP 6.6.1, with our own scripts for the search, the relaxations and the size correction", "known_error": "As it's run here, 19 levels of single donors were 0.10 eV from measured ones on average, or 32% of their mean depth. It gave no value for 1 more, which may be the harder ones. The tests of the method as it's run here weren't blind: the calculation, and our rules for which values count, were refined after results on those cases had been seen, though nothing was fitted to them. With an earlier build of VASP, no larger supercell and the atoms held, a blind test missed our pass mark on 20 donors, whose depths were 0.13 eV from measured ones on average (59% of the mean depth)."}, "values": {"host_band_gap_eV": 1.34, "stable_charges": [1, 0], "further_charges_may_be_stable": true, "transition_levels": [{"charges": "+1/0", "rests_on": "a hydrogen-like model with r²SCAN's band mass", "above_valence_band_eV": 1.32, "below_conduction_band_eV": 0.02, "kind": "shallow donor"}]}}, "DD-RSH-CAM": {"method": {"name": "DD-RSH-CAM supercell at one k-point, with the atoms relaxed from where r²SCAN+rVV10 left them after a search in PBEsol, and corrected for its size, with r²SCAN+rVV10's changes of energy in a larger supercell of 96 atoms at four k-points", "program": "Our DFT code, after the semilocal runs in VASP 6.6.1, with our own scripts for the search, the relaxations and the size correction", "known_error": "As it's run here, 20 levels of single donors were 0.15 eV from measured ones on average, or 50% of their mean depth, and mostly too deep. The tests of the method as it's run here weren't blind: the calculation, and our rules for which values count, were refined after results on those cases had been seen, though nothing was fitted to them. With an earlier build of VASP, no larger supercell and the atoms held, a blind test missed our pass mark on 17 donors, whose depths were 0.19 eV from measured ones on average (79% of the mean depth)."}, "values": {"host_band_gap_eV": 1.42, "stable_charges": [1, 0], "further_charges_may_be_stable": true, "transition_levels": [{"charges": "+1/0", "rests_on": "a hydrogen-like model with r²SCAN's band mass", "above_valence_band_eV": 1.4, "below_conduction_band_eV": 0.02, "kind": "shallow donor"}]}}}, "agreement": "The functionals r²SCAN+rVV10, HSE06 and DD-RSH-CAM agree that this defect can turn positive (a donor level), and that it is stable at a charge of +1 and 0. A level counts here however deep it is, and needn't dope the crystal. Further charges may be stable in each. The one level that can be compared is (+1/0): r²SCAN+rVV10, HSE06 and DD-RSH-CAM make it shallow by the same hydrogen-like model, and differ by 1% of the gap. These results aren't independent: the hybrids start from r²SCAN+rVV10's structures and spins, or from each other's, and try no other charge, and r²SCAN+rVV10 takes HSE06's band edges.", "formation_energy_from_the_elements_in_mid_gap": {"about": "The guest comes from its element at 0 K, and any atom that it replaces returns to its own, so no compound limits their chemical potentials. The Fermi level is in the middle of HSE06's gap, and each method has its own lowest charge there. The elements have r²SCAN's structures and magnetic orders in each method, but for weak moments and moves worth under 0.05 eV, and any change that r²SCAN found in a larger supercell is added in each. Unless it's noted otherwise, the r²SCAN and rev-vdW-DF2 values are VASP's, shifted by our DFT code's difference from it on single points in r²SCAN. The HSE06 value comes from the same code and supercells as its levels, with no dispersion forces. The rev-vdW-DF2 value comes from single points in VASP on r²SCAN's structures and spins, at each charge within 0.5 eV of the lowest in r²SCAN. HSE06's and rev-vdW-DF2's formation energies haven't been checked against measurements.", "r²SCAN+rVV10": {"program": "VASP, shifted towards our DFT code", "charge": 1, "energy_eV": 0.24}, "HSE06": {"program": "our DFT code", "charge": 1, "energy_eV": 0.23, "by_charge_with_fermi_level_at_valence_band_top_eV": {"+1": -0.44}}, "rev-vdW-DF2": {"program": "VASP, shifted towards our DFT code", "charge": 1, "energy_eV": 0.33}, "agreement": {"on_the_sign": "they agree", "spread_eV": 0.1, "spread_as_percent_of_the_mean_size": 38}}, "explaining_quantities": {"about": "These are for the first supercell, and the charges that came out stable, except those whose energy is only an estimate. Each functional relaxes from the last one's structure, and stops once it's predicted to gain under 8 meV more (16 in r²SCAN, after its first step), so distances may be a few hundredths of an Å off its own minimum, or still the last one's. One k-point can split bonds that should be equal, by as much as 6% for a soft centre in a narrow gap, and so a splitting of that size doesn't show a real distortion. A guest's move off its site may be false too. Orbitals are Kohn–Sham ones at the supercell's one k-point, which misses the band edges, and count from that functional's own valence-band top with no correction for the cell's charge, so they aren't transition levels. The nearest atoms needn't all be bonded.", "host_band_edges_on_r²SCAN+rVV10's_structure_with_the_mean_potentials_aligned": {"r²SCAN+rVV10": {"valence_band_top_eV": 0.0, "conduction_band_bottom_eV": 1.02}, "HSE06": {"valence_band_top_eV": -0.25, "conduction_band_bottom_eV": 1.08}}, "host_static_permittivity_in_r²SCAN_principal_values": [11.1, 11.1, 11.2], "r²SCAN+rVV10": {"moments_and_shares": "within VASP's atomic spheres", "nearest_atoms_of_the_replaced_atom_Å": {"Al": [2.49, 2.49, 2.49, 2.5]}, "by_charge": {"+1": {"no_atom_moved_in_this_functional": true, "nearest_atoms_Å": {"Al": [2.72, 2.73, 2.73, 2.73]}, "guest_off_its_site_Å": 0.0, "largest_move_of_a_host_atom_Å": 0.24, "the_cell's_moment_μB": 0, "highest_filled_orbital": {"eV": -0.38, "percent_on_the_guest": 1}, "lowest_empty_orbital": {"eV": 1.41, "percent_on_the_guest": 5}}}}, "HSE06": {"moments_and_shares": "Hirshfeld's and Voronoi's, in our DFT code", "nearest_atoms_of_the_replaced_atom_Å": {"Al": [2.5, 2.5, 2.5, 2.5]}, "by_charge": {"+1": {"nearest_atoms_Å": {"Al": [2.72, 2.72, 2.73, 2.73]}, "guest_off_its_site_Å": 0.0, "largest_move_of_a_host_atom_Å": 0.23, "the_cell's_moment_μB": 0, "highest_filled_orbital": {"eV": -0.42, "percent_on_the_guest": 1}, "lowest_empty_orbital": {"eV": 1.76, "percent_on_the_guest": 3}}}}, "DD-RSH-CAM": {"moments_and_shares": "Hirshfeld's and Voronoi's, in our DFT code", "nearest_atoms_of_the_replaced_atom_Å": {"Al": [2.5, 2.5, 2.5, 2.5]}, "by_charge": {"+1": {"nearest_atoms_Å": {"Al": [2.72, 2.72, 2.72, 2.73]}, "guest_off_its_site_Å": 0.0, "largest_move_of_a_host_atom_Å": 0.23, "the_cell's_moment_μB": 0, "highest_filled_orbital": {"eV": -0.42, "percent_on_the_guest": 1}, "lowest_empty_orbital": {"eV": 1.82, "percent_on_the_guest": 3}}}}}, "structure": {"host": {"relaxed_in": "r²SCAN+rVV10", "relaxed_by": "our DFT code", "cell": {"a": 4.179, "c": 5.918}, "sites": [["Al", "2g", 0, 0.5, 0.2691], ["Sb", "1a", 0, 0, 0], ["As", "1c", 0.5, 0.5, 0.5]], "starting_structure": "an ordered model of a disordered alloy, made by putting other elements into a structure from the Materials Project or the Crystallography Open Database and relaxing it with the learned potential PET-OMat"}, "defect_in_r²SCAN+rVV10": {"supercell_vectors_Å": [[-4.179, -8.358, -5.918], [4.179, -8.358, 5.918], [-8.358, 4.179, 5.918]], "the_16_nearest_atoms_from_the_guest_by_charge_Å": {"+1": [["Al", 2.29, 0.0, -1.48], ["Al", 0.0, 2.28, 1.49], ["Al", 0.0, -2.29, 1.49], ["Al", -2.29, 0.0, -1.49], ["Sb", 2.09, -2.12, -2.98], ["Sb", 2.09, 2.13, -2.98], ["Sb", -2.13, -2.09, 2.98], ["Sb", -2.1, -2.12, -2.98], ["As", 0.01, -4.22, -0.02], ["As", -0.01, 4.22, -0.02], ["Sb", -2.1, 2.13, -2.98], ["Sb", -2.13, 2.09, 2.99], ["Sb", 2.13, -2.09, 2.99], ["Sb", 2.13, 2.09, 2.99], ["As", 4.22, 0.0, 0.04], ["As", -4.23, 0.0, 0.01]]}}}, "notes": {"on all the methods": ["Charges from +1 to −1 were calculated, in a supercell of 48 atoms whose images lie 11.1 Å apart. There, at one mean-value k-point, away from Γ, VASP relaxed 14 defect structures with PBEsol, and then, with r²SCAN+rVV10, the best at each charge that the defect held. A relaxation stops, often at its first step in the second functional, once it is predicted to gain under 4 meV more in the first or 8 meV in the second (16 after its first step), and that gain is counted. One that runs out of steps may have up to 50 meV left. The size correction (after Kumagai and Oba) uses a static permittivity of 11.1 to 11.2 by axis. Of the structures in PBEsol, 4 began from random distortions, at a charge of +1. Where PBEsol left other forms near the best there, the lowest few were relaxed in r²SCAN+rVV10 too. That stage found no clearly lower state that is counted.", "At a charge of −1 the extra electrons spread widely from each of the search's usual starting structures that settled in PBEsol, whose conduction band lies too low. So four distorted starting structures were relaxed again at a k-point where that band lies 0.42 eV higher. None gave a settled structure with those electrons localised in the gap. A DX centre isn't ruled out.", "Only the nearest neighbours are listed, so longer bonds may be left out.", "Every value leaves out spin–orbit coupling, which in r²SCAN+rVV10 narrows the host's gap by 0.17 eV (17%).", "The host was relaxed with its symmetry kept. On a coarser k-mesh that both codes took, VASP's gap with the supercell's PAW files differs from our DFT code's in HSE06 by +0.025 eV (+1.9%), and in DD-RSH-CAM by +0.101 eV (+7.2%). The conduction-band bottom is set by our DFT code's gap, so depths below it from VASP's cells would change by as much against VASP's own.", "DD-RSH-CAM's share of exact exchange comes from the electronic permittivity in r²SCAN, and wasn't made self-consistent. Fitted to the screening in the random-phase approximation on r²SCAN's bands, its inverse range is 1.17 Å⁻¹.", "The search can still miss a lower structure. In 91 settled defects of a random sample, twelve further random starting structures at each charge that they held lowered the least energy at some Fermi level by over 0.1 eV in 11, in r²SCAN's first supercell. The median of those falls was 0.4 eV (17% of the gap), and the largest 1.9 eV. Counting unstable charges too, 27 of 424 states fell by over 0.1 eV. This record's values include no such further random structures.", "To scale any error here, 0.1 eV is 7.5% of this crystal's gap in HSE06. The tests and other runs of ours that the methods' notes cite mostly used earlier builds of the programs."], "on r²SCAN+rVV10": ["Aligned by the mean electrostatic potential, HSE06's valence-band top lies 0.25 eV below r²SCAN+rVV10's, and its conduction-band bottom 0.06 eV above r²SCAN+rVV10's, whose gap is 1.02 eV with the supercell's settings. Unless it is said below, a deep level stays put while those edges move, so its depth changes by that edge's shift.", "With r²SCAN+rVV10, VASP also relaxed the states that are stable or nearly so in a larger supercell, of 96 atoms whose images lie 14.5 Å apart, and corrected them likewise. That changed their energies by −0.02 eV at +1. In that cell they and the perfect crystal were last relaxed with four k-points in place of one, which by itself changed their energies by up to 0.01 eV. The results include those changes, while the structures are the first cell's. Any other charge takes the change of the nearest one that was repeated. Counting from the valence-band top, the first cell alone gave (+1/0) shallow, about 0.024 eV from the conduction-band bottom by a hydrogen-like model.", "The level (+1/0) is shallow: no deeper state of its electron was found by a search that began in PBEsol, and a hydrogen-like model with a calculated band mass of 0.22 free-electron masses binds it by roughly 0.024 eV.", "At a charge of +1, it has 4 Al at 2.73 Å, where As had 4 Al at 2.50 Å.", "These energies put the crystal 37 meV per atom above its competing phases of other formulas, so it is taken as level with them, which narrows the chemical potentials' range or fixes them.", "With the Fermi level less than 0.76 eV above the valence-band top its energy is below zero, so it would form until it had pushed the Fermi level back.", "The chemical potentials rest on energies at 0 K in r²SCAN+rVV10, by our DFT code, of the elements, the host and any competing phases, each relaxed within its symmetry and searched for lower magnetic states in small cells. Those phases were picked from lists of known and predicted crystals by earlier calculations and learned potentials' estimates, so one may have been missed. Unmeasured cells that seem to be only the host with a little of the guest weren't counted."], "on HSE06": ["Our DFT code then relaxed the perfect cell and two of the defect's structures in HSE06, on the same lattice but without dispersion forces. The perfect cell's atoms moved by up to 0.01 Å, which gained 0.01 eV, and the defect's structures were given the same moves beforehand. The valence-band top and the gap of 1.34 eV are HSE06's by our DFT code for the crystal's own cell, whose atoms were relaxed likewise, but on a k-mesh and with its symmetry kept. That widened the gap by 0.01 eV.", "At each structure's end our DFT code searched for a lower electronic state, with the net spin free. The atoms were held in that search, so it can miss a state that is lower only once they have moved. For the states that count it found none more than 0.03 eV lower.", "With r²SCAN+rVV10, VASP also relaxed the states that are stable or nearly so in a larger supercell, of 96 atoms whose images lie 14.5 Å apart, and corrected them likewise. That changed their energies by −0.02 eV at +1. In that cell they and the perfect crystal were last relaxed with four k-points in place of one, which by itself changed their energies by up to 0.01 eV. HSE06 wasn't run in that cell, and its energies at those charges are given the same changes. Any other charge takes the change of the nearest one that was repeated.", "As the Fermi level rises through the gap, the defect's charge goes from +1 to 0. (+1/0) is shallow: no deeper state of its electron was found, and a hydrogen-like model with a calculated band mass of 0.22 free-electron masses binds it by roughly 0.024 eV. No negative state was found to be stable in the gap.", "Counting from the valence-band top, the study from r²SCAN+rVV10's energies, in HSE06's gap of 1.33 eV on r²SCAN's structure, has (+1/0) shallow, about 0.024 eV from the conduction-band bottom by a hydrogen-like model.", "At a charge of +1, it has 4 Al at 2.73 Å, where As had 4 Al at 2.50 Å.", "In HSE06 some of the charge is in a band at a charge of 0, so that state is left out.", "The defect's own relaxation in HSE06 gained 0.00 eV at +1.", "These further numbers aren't settled. A state at a charge of 0 isn't counted, since some of the charge is in a band. If it is counted, then by HSE06's own states, at +1 and 0, (+1/0) lies 0.18 eV inside the conduction band. The energy of so spread an electron depends on the cell. At its one k-point, the perfect crystal's lowest empty level lies 0.49 eV above the conduction-band bottom, and the electron gains up to 0.11 eV by exchange with itself.", "A shallow level's depth isn't the hybrid's own, since the model takes the mass and permittivity that the study in r²SCAN used."], "on DD-RSH-CAM": ["Our DFT code then relaxed the perfect cell and two of the defect's structures in DD-RSH-CAM, on the same lattice but without dispersion forces. The perfect cell's atoms moved by up to 0.01 Å, which gained 0.00 eV, and the defect's structures were given the same moves beforehand. The valence-band top and the gap of 1.42 eV are DD-RSH-CAM's by our DFT code for the crystal's own cell, whose atoms were relaxed likewise, but on a k-mesh and with its symmetry kept. That widened the gap by 0.01 eV. DD-RSH-CAM's share of exact exchange falls from 100% at short range to 11% at long range, which is the inverse of the crystal's electronic permittivity, and is half way between at 0.4 Å.", "At each structure's end our DFT code searched for a lower electronic state, with the net spin free. The atoms were held in that search, so it can miss a state that is lower only once they have moved. For the states that count it found none more than 0.03 eV lower.", "With r²SCAN+rVV10, VASP also relaxed the states that are stable or nearly so in a larger supercell, of 96 atoms whose images lie 14.5 Å apart, and corrected them likewise. That changed their energies by −0.02 eV at +1. In that cell they and the perfect crystal were last relaxed with four k-points in place of one, which by itself changed their energies by up to 0.01 eV. DD-RSH-CAM wasn't run in that cell, and its energies at those charges are given the same changes. Any other charge takes the change of the nearest one that was repeated.", "As the Fermi level rises through the gap, the defect's charge goes from +1 to 0. (+1/0) is shallow: no deeper state of its electron was found, and a hydrogen-like model with a calculated band mass of 0.22 free-electron masses binds it by roughly 0.024 eV. No negative state was found to be stable in the gap.", "Counting from the valence-band top, the study from r²SCAN+rVV10's energies, in HSE06's gap of 1.3 eV, has (+1/0) shallow, about 0.024 eV from the conduction-band bottom by a hydrogen-like model.", "At a charge of +1, it has 4 Al at 2.72 Å, where As had 4 Al at 2.50 Å.", "In DD-RSH-CAM some of the charge is in a band at a charge of 0, so that state is left out.", "The defect's own relaxation in DD-RSH-CAM gained 0.00 eV at +1.", "These further numbers aren't settled. A state at a charge of 0 isn't counted, since some of the charge is in a band. If it is counted, then by DD-RSH-CAM's own states, at +1 and 0, (+1/0) lies 0.08 eV inside the conduction band. The energy of so spread an electron depends on the cell. At its one k-point, the perfect crystal's lowest empty level lies 0.47 eV above the conduction-band bottom, and the electron gains up to 0.18 eV by exchange with itself.", "A shallow level's depth isn't the hybrid's own, since the model takes the mass and permittivity that the study in r²SCAN used."]}, "run_times": ["HSE06 single point, with a search for lower states, in our DFT code (48 atoms): 80 s on 8 vCPUs (AMD EPYC).", "HSE06 relaxation, with a search for lower states, in our DFT code, 3 runs (48 atoms): 55 to 453 s each on 8 vCPUs (AMD EPYC, Intel Xeon).", "HSE06 band edges of the host in our DFT code (4 atoms): 5 s on 16 vCPUs (AMD EPYC).", "HSE06 relaxation of the host's own cell in our DFT code (4 atoms): 9 s on 8 vCPUs (AMD EPYC).", "HSE06 band edges of the host in our DFT code (4 atoms): 7 s on 8 vCPUs (AMD EPYC).", "DD-RSH-CAM single point, with a search for lower states, in our DFT code (48 atoms): 116 s on 8 vCPUs (AMD EPYC).", "DD-RSH-CAM relaxation, with a search for lower states, in our DFT code, 3 runs (48 atoms): 111 to 164 s each on 8 vCPUs (AMD EPYC).", "DD-RSH-CAM band edges of the host in our DFT code (4 atoms): 6 s on 16 vCPUs (AMD EPYC).", "DD-RSH-CAM relaxation of the host's own cell in our DFT code (4 atoms): 16 s on 8 vCPUs (Intel Xeon).", "DD-RSH-CAM band edges of the host in our DFT code (4 atoms): 11 s on 8 vCPUs (AMD EPYC).", "HSE06 single point of a reference in our DFT code, 2 runs (2 to 3 atoms): 22 to 28 s each on 8 vCPUs (AMD EPYC).", "r²SCAN+rVV10 single point, with a search for lower states, in our DFT code, 2 runs (48 atoms): 30 to 110 s each on 8 vCPUs (AMD EPYC, Intel Xeon).", "r²SCAN+rVV10 single point of a reference in our DFT code, 2 runs (2 to 3 atoms): 8 to 12 s each on 8 vCPUs (AMD EPYC, Intel Xeon)."]}